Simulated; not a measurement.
{"formula": "BaAuSe3", "space_group": "P2_1/m", "property": "Seebeck coefficient against doping and temperature", "of": {"carriers": "electrons"}, "method": {"name": "Boltzmann equation at a constant relaxation time, on r²SCAN's bands with spin–orbit coupling and without rVV10", "program": "The DFT code and BoltzTraP2 26.3.1", "known_error": "In our tests on six undoped semimetals at 300 K, it had the wrong sign in four, and missed the measured coefficients by 9 to 177 μV/K. In later tests with the DFT code on ScAs and WSi₂, whose bands overlap by over 1 eV, it had the right signs, and missed their small coefficients by up to 7 μV/K. Our only test on a doped crystal whose bands overlap by over 0.1 eV in r²SCAN was Cu₃SbSe₄, which is really a semiconductor, and there it missed measured coefficients by up to 340 μV/K. Our checks add no k-points between the lines that a note describes, so a value can occasionally be off by several times what they show, above all where many bands cross near an edge, as in a supercell."}, "notes": ["Each mass is that of one parabolic band with as many electrons and the same conductivity or Seebeck coefficient. Those are of the electrons alone, and count the undoped crystal's own among them. The Seebeck mass is null where no such band was found.", "While one sign of carrier conducts, the coefficient depends on how the relaxation time changes with energy, and not on its length. The second set of values has scattering in proportion to the density of states, which in doped crystals missed measurements by more, nearly always falling short, and sometimes had the wrong sign. Among undoped semimetals it had the measured sign in CoSi, NbP, NbAs, TaAs and ScAs, but on r²SCAN's bands not in Fe₂VAl.", "Doping only moves the Fermi level in the static crystal's bands, which is crude at 10²¹ per cm³. Phonon drag and polarons are left out, and whether the crystal can be so doped or so heated isn't calculated."], "caution": "Some of these results are doubtful; see the notes after them.", "structure": {"cell": {"a": 5.416, "b": 5.429, "c": 10.54, "beta": 100.2}, "sites": [["Ba", "2e", -0.0036, 0.25, 0.2763], ["Au", "2e", 0.5805, 0.25, 0.887], ["Se", "2e", 0.1975, 0.25, 0.5974], ["Se", "2e", 0.4289, 0.25, 0.0935], ["Se", "2e", 0.644, 0.25, 0.6604]], "relaxed_in": "r²SCAN+rVV10", "starting_structure": "a calculated one from the Alexandria database"}, "values": {"net_doping_per_cm3": [1e+18, 1e+19, 1e+20, 1e+21], "seebeck_coefficient_microvolt_per_K": {"300 K": [0, 0, 1, 3], "600 K": [1, 1, 1, 5], "900 K": [1, 1, 2, 8]}, "seebeck_coefficient_with_scattering_by_density_of_states_microvolt_per_K": {"300 K": [1, 1, 1, 5], "600 K": [1, 1, 2, 11], "900 K": [1, 1, 2, 17]}, "seebeck_coefficient_by_axis_microvolt_per_K": {"best conducting": {"300 K": [0, 0, 1, 3], "600 K": [1, 1, 1, 5], "900 K": [1, 1, 1, 8]}, "second": {"300 K": [16, 16, 15, 1], "600 K": [33, 33, 31, -8], "900 K": [51, 51, 47, -141]}, "third": {"300 K": [8, 8, 9, 9], "600 K": [17, 17, 17, -9], "900 K": [22, 21, 15, -57]}}, "conductivity_over_relaxation_time_1e18_per_ohm_m_s": {"300 K": [190, 190, 190, 180], "600 K": [190, 190, 190, 180], "900 K": [190, 190, 190, 180]}, "conductivity_over_relaxation_time_by_axis_1e18_per_ohm_m_s": {"best conducting": {"300 K": [570, 570, 570, 530], "600 K": [570, 570, 560, 530], "900 K": [560, 560, 560, 530]}, "second": {"300 K": [1.4, 1.4, 1.3, 0.94], "600 K": [1.4, 1.4, 1.3, 0.98], "900 K": [1.5, 1.5, 1.4, 1.2]}, "third": {"300 K": [0.67, 0.67, 0.64, 0.46], "600 K": [0.67, 0.67, 0.65, 0.49], "900 K": [0.7, 0.7, 0.68, 0.66]}}, "undoped_seebeck_coefficient_microvolt_per_K": {"300 K": 0, "600 K": 1, "900 K": 1}, "undoped_seebeck_coefficient_with_scattering_by_density_of_states_microvolt_per_K": {"300 K": 1, "600 K": 1, "900 K": 1}, "undoped_seebeck_coefficient_by_axis_microvolt_per_K": {"best conducting": {"300 K": 0, "600 K": 1, "900 K": 1}, "second": {"300 K": 16, "600 K": 33, "900 K": 51}, "third": {"300 K": 8, "600 K": 17, "900 K": 22}}, "undoped_conductivity_over_relaxation_time_1e18_per_ohm_m_s": {"300 K": 190, "600 K": 190, "900 K": 190}, "undoped_conductivity_over_relaxation_time_by_axis_1e18_per_ohm_m_s": {"best conducting": {"300 K": 570, "600 K": 570, "900 K": 560}, "second": {"300 K": 1.4, "600 K": 1.4, "900 K": 1.5}, "third": {"300 K": 0.67, "600 K": 0.67, "900 K": 0.7}}, "undoped_carriers_of_each_sign_per_cm3": {"300 K": 2.7e+21, "600 K": 2.7e+21, "900 K": 2.8e+21}, "fermi_level_above_the_conduction_band_bottom_eV": {"300 K": [1.01, 1.01, 1.04, 1.3], "600 K": [1.01, 1.01, 1.04, 1.3], "900 K": [1.01, 1.01, 1.04, 1.3]}, "conductivity_mass_in_electron_masses": {"300 K": [0.76, 0.76, 0.77, 0.96], "600 K": [0.76, 0.76, 0.78, 0.96], "900 K": [0.77, 0.77, 0.78, 0.96]}, "seebeck_mass_in_electron_masses": {"300 K": [null, null, null, null], "600 K": [null, null, null, null], "900 K": [null, null, null, null]}, "overlap_of_these_bands_eV": 2.12}, "ground_state": {"method": "r²SCAN+rVV10", "program": "dft", "energy_above_hull_meV_per_atom": 112, "magnetic_order": "none"}, "notes_on_the_results": {"notes": ["The undoped crystal's own electrons and holes change the coefficient by 10 μV/K or more up to 10²¹ per cm³ at 300 K, up to 10²¹ at 600 K and up to 10²¹ at 900 K, and the second set's often at heavier doping and lower temperature too. Those values, of which some even have their sign reversed, hang on the overlap, and on giving electrons and holes the same relaxation time. r²SCAN can close a real gap. HSE06 gives these bands no gap.", "The bands have an overlap of 2.12 eV, against an overlap of 2.09 eV without spin–orbit coupling. A narrow gap or an overlap can change much with the method, and these results with it.", "Within 0.3 eV of their bottom, the conduction bands have minima at Γ (one valley).", "The sums count the calculated bands' states within 1.2 eV of the band edges, with BoltzTraP2's limit on the Fermi function's argument (fd._FD_XMAX) set to 60. For the second set, our script finds the mean squared velocity at each energy in bins of 0.005 meV, on up to eight randomly shifted k-meshes.", "BoltzTraP2 interpolated the bands from 2,946 k-points that symmetry leaves distinct, and misses further points in and around the overlap by about 3 meV. The crystal's lattice planes lie up to 10.4 Å apart, so each k-point near a band edge was put on a line of 16 across the zone, at right angles to those planes. As a check, the sums were repeated with lines of half as many, and with a Fourier series that is smoother from one line to the next, and on a coarser mesh of the interpolated bands, each time with other random shifts. That changes the given tables of Seebeck coefficients and conductivities by 2% or less, with a coefficient's size taken as at least 86 μV/K and at most 500.", "If the real crystal has a gap, even HSE06 may leave it too narrow or closed, since the structure was relaxed without one, which can move the bonds that set it.", "The undoped values hang on the overlap, and the coefficient above all on the assumption that electrons and holes have the same relaxation time.", "The values without an axis are for grains of all orientations side by side. In so low a symmetry the axes are the conductivity's principal ones, which are found anew at each doping and temperature. It can conduct under 5% as well along the second and along the third as it does at best, so the coefficient there is of little use, and a few carriers of the other sign can set it.", "No doping that was calculated gives the coefficient the carriers' own sign, so they have no power factor."]}, "run_times": {"this_property": ["r²SCAN single point (10 atoms, 36 k-points): 12 s on 4 vCPUs (AMD EPYC).", "r²SCAN single point (10 atoms, 320 k-points): 13 s on 16 vCPUs (AMD EPYC).", "r²SCAN single point with band energies (10 atoms, 144 k-points, bands at 240 k-points): 17 s on 16 vCPUs (AMD EPYC).", "r²SCAN+SOC single point with band energies, 7 runs (10 atoms, 180 k-points): from 35 s (bands at 133 k-points) to 2.5 min (bands at 129 k-points) on 16 vCPUs, summing to 12 min.", "r²SCAN+SOC single point with band energies, 9 runs (10 atoms, 180 k-points): from 87 s (bands at 236 k-points) to 5.4 min (bands at 237 k-points) on 16 vCPUs (Intel Xeon), summing to 24 min.", "BoltzTraP2, band interpolation and Boltzmann transport, 2 runs (10 atoms, 12 bands, 2,946 irreducible k-points): 2.4 to 3.5 min each on 16 vCPUs (AMD EPYC).", "BoltzTraP2, band interpolation and Boltzmann transport, 2 runs (10 atoms, 12 bands): 82 s (2,946 irreducible k-points) and 2.1 min (1,950 irreducible k-points) on 4 vCPUs (Intel Xeon).", "BoltzTraP2, band interpolation and search for valleys (10 atoms, 12 bands, 824 irreducible k-points): 14 s on 4 vCPUs (AMD EPYC).", "Together these used 11 vCPU-hours."]}}